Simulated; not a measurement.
{"material": "amorphous SiO₂/largely crystalline HfO₂ with an oxide layer of 75% Lu and 25% Ca", "family": "dipole layers between amorphous silica and largely crystalline hafnia", "design": {"dopant": "Ca", "codopant": "Lu", "share": 75}, "added_cations_1e14_per_cm2": {"Ca": 1.81, "Lu": 5.44}, "method": "Learned potentials made this structure. NEP89 quenched the two films, and PET-MAD relaxed them, and then, with every mass set to 25 u, melted the middle of the stack at 5000 K, held it at 3200 K for 4.5 ps, cooled it to 1400 K in 9 ps and then to 100 K, and relaxed it. r²SCAN at 500 eV (PAW, Γ point, dipole correction) then relaxed it for up to 12 steps, towards 0.12 eV/Å. Atoms tagged 0 stayed where the potentials put them, and those tagged 2 moved as one body. The undoped stacks' and crystalline oxides' values were calculated beforehand in the DFT code, with the same PAW files. A threshold shift is the vacuum step of a blank, which is the same stack with a layer of HfO₂, less this stack's.", "check_against_measurements": "This method missed its check: for six elements, differences between mean shifts were 0.32 V off, where 0.25 was allowed and predicting no change gives 0.44. That supports a large change's direction, and not its size. The other quantities are unchecked. No measured shift was compared for Ca. No measured shift was compared for Lu.", "limits": "There is no silicon channel, gate metal or fixed charge, and the layer was put at the interface by hand. The potentials have no explicit long-range electrostatics. PET-MAD's energies favour large dipoles more than r²SCAN's do, so it probably exaggerates differences between layers. The slab's free faces can set its gap. The melt's height is fixed by an assumed volume for each oxide, which the added thickness mostly repeats.", "note": "This is one small glass. Its step scatters from glass to glass by 0.6 to 1.2 V, depending on the layer, so only the mean of many is a prediction. A state's shares are as the DFT code divides it among the atoms, and another division would give other shares.", "zero_of_the_shifts": "The blank only adds HfO₂ to HfO₂, which should shift nothing, yet its vacuum step lies 0.26 ± 0.05 V from that of the stack with no layer, for an unknown cause. So the zero of these shifts is unsure by about that much, and those from the blank were mostly more negative than the measured ones.", "threshold_shift_of_all_cells_V": {"mean": -0.442, "standard_error": 0.078, "cells": 128, "mean_from_the_stack_with_no_layer": -0.178}, "r2SCAN": {"vacuum_step_hafnia_less_silica_eV": 0.285, "slab_gap_eV": 3.56, "highest_filled_state_shares": {"O": 0.89, "Si": 0.0, "Hf": 0.03, "Lu": 0.07, "Ca": 0.01}, "lowest_empty_state_shares": {"O": 0.68, "Si": 0.25, "Hf": 0.01, "Lu": 0.04, "Ca": 0.03}, "threshold_shift_V": -1.311, "largest_force_left_eV_per_angstrom": 0.198, "dopants": {"Ca": {"effective_coordination_number": 4.11, "oxygen_bond_angstrom": 2.296, "share_of_its_oxygens_on_Si": 0.44, "share_of_its_oxygens_on_Hf": 0.44}, "Lu": {"effective_coordination_number": 4.98, "oxygen_bond_angstrom": 2.188, "share_of_its_oxygens_on_Si": 0.55, "share_of_its_oxygens_on_Hf": 0.48}}, "Si_O_Si_bridges": 42, "oxygens_on_one_Si": 12, "O_O_bonds": 0}, "structure_from_the_learned_potentials": {"cell_angstrom": [10.5, 10.5, 29.0], "elements": "O Si O Si O O O O O O Si O Si O O O O Si O Si O O O Si O O Si O O O O Si Si Si O O Si O Si O O O O O O O Si Si Si O Si O Si Si O Si O O O O Si O Si Si O O O O O O Si O O Hf O O O O O O O Hf O O Hf O O Hf Hf Hf Hf O O O O O Hf O O O O O Hf O Hf Hf Hf O Hf O Hf Hf O O O Hf O Hf Hf O O O O Hf O O O O O O Hf O O Hf O O Hf O O Hf Hf O O O O O O Lu O Lu O O O O O Lu Ca O Lu Ca O Lu Lu", "tags": "1000110001011011010110111001100111110001110011100010011110000100000001001121121222111222111222112121122121211221121121122122122221122211211222111111111111111111111", "positions_angstrom": [[1.227, 3.45, 10.218], [8.499, 0.38, 6.492], [6.005, 5.307, 8.085], [9.253, 5.872, 7.028], [3.947, 5.325, 14.996], [6.776, 3.488, 10.131], [2.183, 1.842, 8.273], [8.112, 10.235, 7.936], [0.698, 2.908, 6.353], [6.01, 9.004, 9.335], [9.8, 2.844, 7.2], [10.308, 5.612, 10.324], [0.998, 2.082, 9.382], [5.594, 0.103, 7.466], [2.391, 5.777, 10.698], [8.756, 2.273, 11.228], [1.512, 9.627, 7.942], [4.759, 8.545, 10.293], [10.091, 1.973, 8.536], [9.191, 6.753, 9.986], [4.429, 4.402, 9.829], [7.318, 10.379, 5.48], [6.852, 1.014, 9.699], [3.968, 5.518, 10.912], [5.152, 9.418, 11.62], [7.854, 5.862, 6.195], [1.434, 7.113, 6.178], [8.059, 2.573, 19.906], [3.19, 8.632, 9.8], [1.994, 0.681, 5.913], [9.397, 4.352, 7.566], [1.076, 9.33, 14.652], [10.003, 1.287, 11.638], [1.06, 4.881, 11.039], [2.825, 3.201, 17.891], [7.801, 6.414, 10.665], [5.011, 2.874, 6.278], [5.503, 6.865, 5.977], [4.252, 7.87, 5.985], [9.758, 8.095, 10.864], [3.804, 1.155, 11.857], [0.674, 0.95, 10.536], [9.069, 6.907, 8.291], [4.816, 9.271, 5.269], [9.326, 10.404, 12.138], [4.886, 6.932, 10.72], [4.944, 5.682, 13.764], [2.5, 8.381, 8.334], [2.096, 2.129, 6.669], [8.59, 2.023, 6.47], [5.099, 0.414, 12.363], [5.71, 4.23, 5.696], [5.738, 3.947, 8.961], [9.55, 8.771, 12.33], [0.237, 8.563, 13.431], [7.187, 2.084, 10.814], [0.361, 0.244, 15.008], [1.685, 7.072, 7.798], [0.053, 6.23, 6.06], [9.991, 10.393, 6.186], [1.025, 9.971, 6.412], [4.155, 4.988, 12.434], [6.66, 10.376, 8.648], [6.28, 5.552, 6.484], [3.852, 8.416, 7.452], [5.303, 1.534, 5.396], [3.381, 3.003, 6.244], [5.571, 2.79, 7.822], [1.128, 8.597, 5.583], [5.414, 0.132, 13.934], [5.718, 0.02, 5.843], [2.946, 6.941, 5.492], [9.716, 5.135, 18.078], [9.533, 1.32, 16.048], [6.357, 9.191, 21.911], [4.959, 7.274, 13.563], [10.236, 8.11, 18.441], [6.354, 3.944, 21.912], [0.344, 3.091, 15.648], [8.107, 3.618, 23.723], [8.107, 8.869, 23.724], [4.604, 5.058, 22.206], [2.963, 2.286, 14.589], [1.088, 0.033, 19.964], [9.767, 1.412, 19.565], [9.855, 9.192, 21.907], [1.113, 1.176, 23.671], [8.105, 10.307, 22.198], [0.8, 3.898, 17.474], [2.729, 1.581, 19.474], [7.965, 3.977, 18.486], [9.858, 1.217, 21.716], [4.607, 1.176, 23.67], [2.853, 3.945, 21.913], [6.296, 2.808, 17.991], [0.903, 2.619, 19.366], [4.607, 10.306, 22.198], [4.535, 0.069, 20.056], [1.104, 3.616, 23.731], [6.521, 5.28, 13.547], [3.674, 5.819, 17.878], [6.356, 6.468, 21.721], [2.855, 7.722, 23.302], [6.329, 8.047, 18.039], [2.855, 2.469, 23.298], [4.66, 4.057, 18.369], [9.856, 2.471, 23.299], [4.62, 5.188, 20.1], [1.146, 9.461, 18.061], [1.101, 8.869, 23.725], [1.106, 5.056, 22.205], [9.78, 6.535, 19.579], [6.156, 0.096, 18.048], [2.858, 1.222, 21.71], [8.111, 0.059, 19.955], [3.049, 6.558, 19.646], [4.601, 3.616, 23.726], [6.416, 6.726, 19.568], [4.679, 9.195, 18.394], [9.859, 3.941, 21.912], [8.099, 1.179, 23.668], [1.178, 5.704, 19.967], [1.112, 6.428, 23.674], [1.104, 10.308, 22.197], [8.38, 1.91, 14.53], [2.86, 6.472, 21.718], [2.854, 9.196, 21.916], [9.855, 6.468, 21.721], [8.108, 6.428, 23.676], [8.115, 8.489, 13.058], [6.248, 1.38, 19.565], [6.354, 1.218, 21.712], [4.607, 8.865, 23.724], [6.357, 7.72, 23.303], [4.508, 2.566, 19.77], [6.426, 5.285, 18.11], [9.856, 7.724, 23.3], [8.102, 5.249, 20.096], [2.568, 8.13, 18.511], [6.354, 2.47, 23.296], [8.108, 5.058, 22.203], [4.606, 6.425, 23.68], [2.82, 0.311, 17.897], [8.134, 7.737, 19.77], [4.676, 7.79, 19.934], [0.249, 2.047, 12.811], [10.013, 0.232, 17.862], [6.709, 7.067, 12.346], [4.192, 8.814, 16.5], [8.068, 9.296, 18.15], [0.889, 4.679, 12.65], [1.537, 5.32, 16.269], [6.462, 1.394, 12.099], [8.208, 10.211, 16.024], [1.296, 8.523, 16.045], [2.122, 4.18, 14.53], [9.344, 3.655, 13.578], [2.499, 9.794, 14.047], [7.528, 0.005, 14.1], [3.911, 0.376, 15.689], [9.352, 2.63, 17.675], [3.074, 7.032, 16.255], [2.174, 1.157, 13.126]]}, "structure_after_r2SCAN": {"cell_angstrom": [10.5, 10.5, 29.0], "elements": "O Si O Si O O O O O O Si O Si O O O O Si O Si O O O Si O O Si O O O O Si Si Si O O Si O Si O O O O O O O Si Si Si O Si O Si Si O Si O O O O Si O Si Si O O O O O O Si O O Hf O O O O O O O Hf O O Hf O O Hf Hf Hf Hf O O O O O Hf O O O O O Hf O Hf Hf Hf O Hf O Hf Hf O O O Hf O Hf Hf O O O O Hf O O O O O O Hf O O Hf O O Hf O O Hf Hf O O O O O O Lu O Lu O O O O O Lu Ca O Lu Ca O Lu Lu", "tags": "1000110001011011010110111001100111110001110011100010011110000100000001001121121222111222111222112121122121211221121121122122122221122211211222111111111111111111111", "positions_angstrom": [[1.225, 3.512, 10.11], [8.499, 0.38, 6.492], [6.005, 5.307, 8.085], [9.253, 5.872, 7.028], [4.484, 4.537, 15.0], [6.786, 3.527, 10.121], [2.183, 1.842, 8.273], [8.112, 10.235, 7.936], [0.698, 2.908, 6.353], [6.011, 8.992, 9.303], [9.8, 2.844, 7.2], [10.287, 5.659, 10.298], [1.004, 2.108, 9.355], [5.594, 0.103, 7.466], [2.426, 5.799, 10.624], [8.79, 2.284, 11.068], [1.512, 9.627, 7.942], [4.788, 8.476, 10.263], [10.091, 1.973, 8.536], [9.172, 6.805, 9.966], [4.405, 4.351, 9.796], [7.318, 10.379, 5.48], [6.813, 1.064, 9.632], [3.974, 5.456, 10.897], [5.309, 9.193, 11.653], [7.854, 5.862, 6.195], [1.434, 7.113, 6.178], [8.192, 2.67, 19.349], [3.216, 8.606, 9.796], [1.994, 0.681, 5.913], [9.397, 4.352, 7.566], [1.266, 9.261, 14.281], [10.02, 1.361, 11.583], [1.073, 4.931, 10.948], [2.956, 3.366, 17.335], [7.786, 6.537, 10.694], [5.011, 2.874, 6.278], [5.503, 6.865, 5.977], [4.252, 7.87, 5.985], [9.763, 8.19, 10.694], [3.952, 0.899, 11.474], [0.738, 0.97, 10.508], [9.069, 6.907, 8.291], [4.816, 9.271, 5.269], [9.365, 10.455, 12.06], [4.89, 6.863, 10.72], [5.186, 5.259, 13.756], [2.5, 8.381, 8.334], [2.096, 2.129, 6.669], [8.59, 2.023, 6.47], [5.193, 0.294, 12.233], [5.71, 4.23, 5.696], [5.738, 3.947, 8.961], [9.551, 8.805, 12.183], [0.262, 8.495, 13.198], [7.212, 2.107, 10.755], [0.704, 0.26, 14.576], [1.685, 7.072, 7.798], [0.053, 6.23, 6.06], [9.991, 10.393, 6.186], [1.025, 9.971, 6.412], [4.18, 4.86, 12.402], [6.66, 10.376, 8.648], [6.28, 5.552, 6.484], [3.852, 8.416, 7.452], [5.303, 1.534, 5.396], [3.381, 3.003, 6.244], [5.571, 2.79, 7.822], [1.128, 8.597, 5.583], [5.51, 0.056, 13.79], [5.718, 0.02, 5.843], [2.946, 6.941, 5.492], [9.818, 5.291, 17.456], [9.861, 1.377, 15.637], [6.523, 9.258, 21.343], [4.893, 6.871, 13.861], [10.393, 8.222, 17.95], [6.521, 4.011, 21.344], [0.601, 3.148, 15.254], [8.274, 3.685, 23.155], [8.273, 8.937, 23.156], [4.771, 5.126, 21.638], [3.109, 2.095, 14.027], [1.246, 0.164, 19.464], [9.931, 1.538, 19.062], [10.022, 9.26, 21.339], [1.28, 1.243, 23.103], [8.272, 10.374, 21.63], [0.989, 4.098, 17.066], [2.883, 1.734, 18.962], [8.121, 4.059, 17.909], [10.025, 1.285, 21.148], [4.774, 1.243, 23.102], [3.019, 4.012, 21.345], [6.482, 2.9, 17.37], [1.068, 2.77, 18.889], [4.774, 10.373, 21.63], [4.702, 0.18, 19.508], [1.27, 3.683, 23.163], [6.73, 5.178, 13.268], [3.921, 6.067, 17.294], [6.522, 6.536, 21.153], [3.022, 7.789, 22.734], [6.505, 8.132, 17.504], [3.022, 2.536, 22.73], [4.839, 4.19, 17.645], [10.023, 2.539, 22.731], [4.796, 5.24, 19.483], [1.352, 9.549, 17.636], [1.268, 8.936, 23.157], [1.272, 5.124, 21.637], [9.933, 6.616, 19.018], [6.315, 0.183, 17.497], [3.025, 1.289, 21.142], [8.294, 0.158, 19.418], [3.228, 6.63, 19.096], [4.768, 3.683, 23.158], [6.582, 6.767, 19.006], [4.871, 9.249, 17.964], [10.025, 4.008, 21.344], [8.265, 1.246, 23.1], [1.348, 5.719, 19.291], [1.278, 6.496, 23.106], [1.271, 10.376, 21.629], [8.547, 2.013, 14.26], [3.027, 6.539, 21.15], [3.021, 9.264, 21.348], [10.022, 6.535, 21.153], [8.274, 6.495, 23.108], [8.121, 8.528, 12.902], [6.401, 1.497, 18.986], [6.52, 1.286, 21.144], [4.774, 8.933, 23.156], [6.523, 7.787, 22.735], [4.684, 2.68, 19.092], [6.621, 5.388, 17.484], [10.023, 7.791, 22.732], [8.266, 5.313, 19.523], [2.744, 8.383, 18.345], [6.52, 2.538, 22.728], [8.274, 5.125, 21.635], [4.772, 6.493, 23.112], [2.889, 0.502, 17.382], [8.291, 7.795, 19.254], [4.896, 7.836, 19.452], [0.326, 2.158, 12.669], [10.234, 0.345, 17.402], [6.622, 7.145, 12.351], [4.231, 8.93, 16.115], [8.271, 9.357, 17.684], [0.975, 4.733, 12.537], [1.807, 5.412, 15.746], [6.527, 1.354, 12.021], [8.562, 10.215, 15.61], [1.519, 8.493, 15.665], [2.379, 4.022, 14.209], [9.517, 3.865, 13.535], [2.648, 9.573, 13.509], [7.646, 0.133, 13.87], [3.987, 0.522, 15.384], [9.564, 2.74, 17.182], [3.405, 7.111, 15.554], [2.204, 0.97, 12.662]]}, "run_times": ["melt and quench of 2 cells with the learned potential PET-MAD, 64 runs (163 atoms): 2,431 to 6,362 s each on 4 vCPUs (AMD EPYC, Intel Xeon).", "r²SCAN relaxation, 128 runs (163 atoms): 152 to 1,458 s each on 16 vCPUs (AMD EPYC, Intel Xeon).", "HSE06 single point, 4 runs (163 atoms): 861 to 1,273 s each on 16 vCPUs (AMD EPYC, Intel Xeon)."]}